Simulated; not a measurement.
{"material": "amorphous La₂Hf₂O₇", "defect": "interstitial Cl", "method": "These results are calculated by density functional theory, in the hybrid HSE06 unless a key names another functional. The film is modelled by 6 periodic cells, with no surface, which were chosen from 8 for a low energy and a wide gap. First the learned potential PET-MAD-S 1.6 quenched them from the melt at about 80 K/ps, with springs to keep hot anions from pairing. r²SCAN then aged each by keeping whichever of over 100 local disturbances lowered it, and r²SCAN+rVV10 relaxed it to zero stress. Plain r²SCAN then relaxed its atoms once more. Each site is a random hollow of a cell. The film only relaxes about the defect, and isn't melted or annealed with it, so an impurity that was there during growth may be bonded otherwise. The search can move the defect by a bond or more, and to another place at each charge. Our plane-wave PAW DFT code relaxed each charge at fixed volume and spin, first in r²SCAN (500 eV) from distorted starts and from the neighbouring charges' structures, and then in HSE06 (450 eV) from the best of those, at Γ. Spin–orbit coupling and zero-point motion are left out. Charged cells have Kumagai and Oba's correction, and vertical levels that of Gake et al., both in our own code, with the film's dielectric constants from perturbation theory in r²SCAN, at Γ in one to three of its cells.", "known_error": "In our tests, mostly on vacancies, H and main-group guests in oxides and nitrides, a site's thermodynamic level in HSE06 moved by 0.05 eV in VASP at the same structures (root mean square), by 0.2 in a cell four times as large, and by 0.2 with 60% more starts, which moved a mean of six sites by 0.1. Most hardly moved, and a few by 1 eV or more. Those starts moved HSE06's vertical levels by 0.4 eV, and formation energies in both HSE06 and r²SCAN by 0.2, apart from two sites in Si₃N₄. Where we compared them, HSE06's gaps of such cells lay from about 1.5 eV under measured ones (SiO₂ and AlN) to about 1 over (Nb₂O₅), so whether a level near an edge is in a real film's gap isn't settled.", "check_against_measurements": "In HSE06, eleven vertical levels in amorphous oxides were 0.9 eV from measured absorption, photoemission and detrapping energies (root mean square), which misses our bar of 0.6, though an absorption also has the attraction that these leave out. The error in a change was 1.2 eV, against 2.1 for predicting none. HSE06's thermodynamic levels in two silicate glasses failed against redox potentials in melts: under 80% of pairs were in order, and changes were worse than predicting none. A melt compensates each charge and these cells don't, and the errors follow the defect's charge, by about 1 eV for each unit.", "definitions": "A level is the Fermi level at which two relaxed charges are equal in energy, whatever barrier lies between them. A vertical level keeps the atoms of its first charge, and has no attraction between electron and hole. Each method's edges are its own highest filled and lowest empty levels of the same cell with nothing added. They can be tail states, and they and the film's own traps can lie on the miscoordinated atoms that a fast quench leaves. U is the level at which a charge gains an electron less that at which it loses one. It is given only at sites where every carrier is on or beside the defect, so its mean needn't be the difference of the mean levels. A carrier counts as spread if under about half of it lies in a sphere of 15 atoms' volume. So small a cell can't hold a shallow, hydrogen-like state. A state with no unpaired electron is spin-restricted. Each method has its own state of each charge, which is the lowest that it found, except that one with a spread carrier has to be 0.7 eV lower to count, and one with a carrier trapped elsewhere 0.5 eV. Charges that weren't tried can be lower, as the film itself can trap further carriers. A bond is any contact within 0.45 Å of the covalent radii's sum that no third atom bridges at over 80°. Formation energies have the Fermi level at the method's own valence edge, and exchange atoms with Cl₂ molecules. They leave out what the glass itself gained, where undoing the defect shows a gain. An atom's spin or share is that in its Voronoi cell.", "charges_tried": ["+1", "0", "−1"], "site": "4 of 6", "place_angstrom": [8.33, 0.94, 10.7], "the_host_cells_atoms_by_number_of_bonds_in_r2scan": {"Hf": {"5": 1, "6": 17, "7": 2}, "La": {"6": 4, "7": 8, "8": 8}, "O": {"3": 20, "4": 45, "5": 5}}, "structure_before_relaxing_made_from_the_r2scan_host": {"lattice_angstrom": [[12.115, -0.033, -0.214], [-0.045, 11.335, 0.431], [-0.214, 0.438, 11.78]], "positions_angstrom": {"Hf1": [11.78, 10.47, 8.44], "Hf2": [11.48, 3.93, 7.73], "Hf3": [9.58, 3.86, 5.01], "Hf4": [0.79, 9.04, 11.22], "Hf5": [2.85, 4.09, 6.02], "Hf6": [7.45, 6.61, 6.14], "Hf7": [3.9, 0.92, 6.34], "Hf8": [0.33, 4.53, 2.94], "Hf9": [9.49, 1.21, 7.01], "Hf10": [3.72, 2.42, 3.08], "Hf11": [0.78, 6.91, 5.06], "Hf12": [2.95, 10.09, 8.84], "Hf13": [5.0, 4.72, 8.55], "Hf14": [10.8, 7.06, 7.2], "Hf15": [3.25, 10.85, 0.73], "Hf16": [1.59, 2.28, 0.96], "Hf17": [5.7, 8.06, 9.37], "Hf18": [6.61, 2.56, 7.28], "Hf19": [8.45, 10.87, 1.61], "Hf20": [7.06, 6.31, 0.39], "La21": [6.86, 10.0, 6.96], "La22": [9.32, 9.34, 10.6], "La23": [10.02, 10.01, 4.84], "La24": [6.19, 8.54, 3.3], "La25": [4.07, 7.78, 6.28], "La26": [6.25, 0.02, 9.93], "La27": [6.33, 4.81, 3.33], "La28": [10.46, 1.84, 10.33], "La29": [0.29, 1.5, 4.88], "La30": [9.88, 6.97, 2.95], "La31": [3.67, 7.39, 0.85], "La32": [7.24, 1.2, 3.9], "La33": [8.31, 4.99, 9.38], "La34": [9.49, 2.85, 1.51], "La35": [5.47, 3.1, 11.91], "La36": [1.91, 6.31, 9.0], "La37": [11.8, 10.57, 1.74], "La38": [2.81, 10.19, 4.06], "La39": [11.21, 5.88, 11.34], "La40": [2.29, 2.3, 9.07], "O41": [7.58, 1.0, 8.11], "O42": [5.24, 6.16, 1.79], "O43": [2.29, 2.12, 6.02], "O44": [8.21, 2.67, 5.99], "O45": [6.75, 4.71, 7.19], "O46": [4.05, 3.92, 4.35], "O47": [6.97, 4.8, 12.55], "O48": [9.63, 3.07, 8.34], "O49": [9.87, 9.27, 2.55], "O50": [8.52, 11.35, 6.06], "O51": [7.59, 1.73, 12.24], "O52": [6.16, 7.61, 7.41], "O53": [1.59, 9.38, 1.24], "O54": [10.88, 2.55, 6.19], "O55": [3.54, 2.99, 1.12], "O56": [4.48, 3.05, 7.15], "O57": [9.78, 11.3, 12.07], "O58": [3.11, 10.34, 6.75], "O59": [7.2, 10.55, 3.19], "O60": [10.81, 5.15, 6.13], "O61": [11.02, 7.76, 5.17], "O62": [11.36, 5.74, 8.77], "O63": [7.73, 6.93, 2.14], "O64": [3.67, 7.91, 8.76], "O65": [8.89, 6.51, 7.61], "O66": [11.16, 8.19, 11.64], "O67": [5.08, 9.94, 8.79], "O68": [8.05, 8.41, 5.41], "O69": [10.08, 0.16, 8.59], "O70": [0.92, 4.24, 1.02], "O71": [11.79, 10.57, 10.49], "O72": [5.17, 9.45, 5.15], "O73": [1.14, 8.99, 9.14], "O74": [6.03, 5.98, 9.76], "O75": [3.68, 5.57, 7.15], "O76": [4.15, 9.44, 2.09], "O77": [1.37, 4.11, 7.54], "O78": [9.55, 0.65, 2.72], "O79": [3.93, 0.82, 4.26], "O80": [6.22, 3.16, 9.29], "O81": [11.11, 11.31, 6.64], "O82": [1.38, 11.53, 8.6], "O83": [5.44, 8.06, 11.37], "O84": [8.5, 6.93, 11.04], "O85": [0.31, 10.76, 4.24], "O86": [9.7, 4.05, 11.02], "O87": [10.61, 5.0, 1.75], "O88": [2.54, 0.59, 1.94], "O89": [2.93, 9.93, 10.95], "O90": [0.16, 6.55, 3.17], "O91": [1.44, 4.99, 4.81], "O92": [0.82, 7.02, 7.06], "O93": [1.57, 7.12, 11.24], "O94": [8.52, 5.58, 4.7], "O95": [7.6, 9.7, 0.21], "O96": [7.38, 9.25, 9.27], "O97": [3.92, 0.7, 8.39], "O98": [11.09, 3.34, 3.69], "O99": [11.78, 1.6, 0.8], "O100": [5.69, 2.5, 2.6], "O101": [1.88, 1.43, 11.23], "O102": [4.89, 11.77, 0.14], "O103": [10.6, 8.78, 8.16], "O104": [5.83, 6.6, 4.84], "O105": [2.37, 7.94, 4.63], "O106": [1.59, 2.78, 3.08], "O107": [3.48, 4.38, 9.75], "O108": [12.21, 2.99, 9.39], "O109": [5.9, 1.05, 6.05], "O110": [8.31, 3.3, 3.45], "Cl111": [8.33, 0.94, 10.7]}}, "gap_in_hse06_ev": 5.4, "gap_in_r2scan_ev": 4.3, "levels": [{"charges": "+1/0", "above_valence_edge_in_hse06_ev": 1.82, "below_conduction_edge_in_hse06_ev": 3.58, "above_valence_edge_in_r2scan_ev": 0.88}, {"charges": "0/−1", "above_valence_edge_in_hse06_ev": 1.03, "below_conduction_edge_in_hse06_ev": 4.37, "above_valence_edge_in_r2scan_ev": 0.41}, {"charges": "+1/−1", "above_valence_edge_in_hse06_ev": 1.43, "below_conduction_edge_in_hse06_ev": 3.98, "above_valence_edge_in_r2scan_ev": 0.64}], "vertical_levels": [{"from_charge": "+1", "to_charge": "0", "above_valence_edge_in_hse06_ev": 4.86, "below_conduction_edge_in_hse06_ev": 0.54}, {"from_charge": "0", "to_charge": "−1", "above_valence_edge_in_hse06_ev": 2.76, "below_conduction_edge_in_hse06_ev": 2.65}], "u_by_charge_in_hse06_ev": {"0": -0.79}, "gained_by_the_glass_itself_in_r2scan_ev": 0.02, "states_in_hse06": [{"charge": "+1", "unpaired_electrons": 0, "carriers": "on or beside the defect", "lowest_of_the_charges_tried_at_fermi_levels": "below 1.43 eV", "formation_energy_in_hse06_ev": -0.78, "formation_energy_in_r2scan_ev": -0.34, "correction_included_in_hse06_ev": 0.21, "bonds_of_the_added_Cl": "O at 1.65, La at 2.92, La at 3.06 Å", "new_bonds_between_anions": ["O41–Cl111 at 1.65 Å"], "other_minima": [{"uncorrected_energy_over_this_in_hse06_ev": 0.08, "unpaired_electrons": 0}, {"uncorrected_energy_over_this_in_hse06_ev": 1.0, "unpaired_electrons": 2, "carriers": "some trapped elsewhere in the film"}], "unpaired_electrons_tried_in_either_method": [0, 2], "starts": {"HSE06": 4, "r²SCAN": 21}, "largest_force_ev_per_angstrom": 0.014, "relaxed_positions_of_atoms_that_moved_over_0.15_angstrom": {"Hf5": [2.81, 4.07, 5.85], "Hf12": [2.84, 10.3, 8.77], "Hf13": [4.9, 4.98, 8.54], "Hf15": [3.11, 10.9, 0.82], "Hf17": [5.84, 7.85, 9.36], "Hf18": [6.46, 2.76, 7.29], "Hf19": [8.57, 10.82, 1.76], "La26": [5.73, -0.73, 10.42], "La28": [10.78, 1.78, 10.33], "La32": [7.04, 1.19, 3.96], "La36": [1.86, 6.16, 9.04], "La37": [11.82, 10.63, 1.88], "O41": [7.56, 1.17, 8.3], "O43": [2.41, 2.05, 5.52], "O44": [8.2, 2.75, 6.14], "O45": [6.55, 4.8, 7.06], "O48": [9.82, 2.95, 8.39], "O51": [7.57, 1.71, 12.65], "O58": [3.05, 10.48, 6.7], "O59": [7.44, 10.49, 3.45], "O64": [4.06, 6.93, 8.89], "O67": [4.71, 9.43, 8.64], "O74": [6.22, 5.92, 9.91], "O75": [3.61, 5.52, 6.94], "O77": [1.38, 3.85, 7.39], "O78": [9.89, 0.55, 2.75], "O79": [4.35, 0.8, 4.19], "O80": [6.19, 3.38, 9.19], "O82": [1.28, 11.69, 8.55], "O85": [0.45, 10.73, 4.29], "O89": [3.05, 10.06, 10.91], "O95": [7.62, 9.58, 0.5], "O96": [7.25, 9.39, 9.34], "O102": [4.81, 11.78, 0.27], "O108": [12.37, 3.25, 9.49], "O109": [5.99, 1.03, 6.22], "Cl111": [7.78, 1.28, 9.94]}}, {"charge": "0", "unpaired_electrons": 1, "carriers": "on or beside the defect", "formation_energy_in_hse06_ev": 1.05, "formation_energy_in_r2scan_ev": 0.54, "bonds_of_the_added_Cl": "La at 2.91, La at 2.96, La at 2.96, La at 3.21 Å", "atoms_with_most_spin": [{"atom": "O51", "spin": 0.63, "from_the_added_atom_angstrom": 2.3, "bonds": "Hf at 2.14, La at 2.52, La at 2.65, La at 2.77 Å"}, {"atom": "Cl111", "spin": 0.3}], "other_minima": [{"uncorrected_energy_over_this_in_hse06_ev": 0.2, "unpaired_electrons": 1}], "unpaired_electrons_tried_in_either_method": [1], "starts": {"HSE06": 2, "r²SCAN": 23}, "largest_force_ev_per_angstrom": 0.018, "relaxed_positions_of_atoms_that_moved_over_0.15_angstrom": {"Hf5": [2.83, 4.06, 5.85], "Hf7": [3.94, 0.95, 6.16], "Hf9": [9.34, 1.22, 7.06], "Hf12": [2.87, 10.31, 8.75], "Hf13": [4.93, 5.02, 8.56], "Hf17": [5.83, 7.94, 9.4], "Hf18": [6.42, 2.61, 7.32], "Hf19": [8.63, 10.67, 1.73], "La26": [6.09, -0.14, 9.89], "La28": [10.75, 1.74, 10.3], "La31": [3.76, 7.46, 0.74], "La32": [6.99, 1.14, 3.85], "La33": [8.36, 4.83, 9.45], "La37": [11.88, 10.64, 1.87], "O43": [2.46, 2.04, 5.29], "O44": [8.11, 2.77, 6.14], "O45": [6.55, 4.75, 7.17], "O46": [4.05, 4.01, 4.22], "O48": [9.76, 2.96, 8.42], "O51": [7.45, 1.66, 13.06], "O56": [4.3, 2.95, 6.99], "O59": [7.47, 10.37, 3.4], "O64": [4.04, 7.01, 8.93], "O66": [11.21, 8.31, 11.48], "O67": [4.78, 9.52, 8.62], "O71": [11.9, 10.71, 10.34], "O73": [1.24, 9.07, 9.02], "O74": [6.23, 5.94, 9.92], "O75": [3.6, 5.52, 6.97], "O77": [1.32, 3.72, 7.26], "O78": [9.95, 0.49, 2.7], "O79": [4.32, 0.73, 4.09], "O80": [5.97, 3.3, 9.21], "O82": [1.34, 11.69, 8.41], "O83": [5.58, 8.17, 11.38], "O85": [0.47, 10.74, 4.29], "O89": [2.99, 10.08, 10.86], "O93": [1.66, 7.25, 11.17], "O106": [1.5, 2.84, 2.96], "O108": [12.37, 3.14, 9.4], "O110": [8.28, 3.13, 3.49], "Cl111": [7.85, 1.97, 10.83]}}, {"charge": "−1", "unpaired_electrons": 0, "lowest_of_the_charges_tried_at_fermi_levels": "above 1.43 eV", "formation_energy_in_hse06_ev": 2.08, "formation_energy_in_r2scan_ev": 0.95, "correction_included_in_hse06_ev": -0.08, "bonds_of_the_added_Cl": "La at 2.87, La at 2.92, La at 2.93, La at 3.00, La at 3.22 Å", "unpaired_electrons_tried_in_either_method": [0], "starts": {"HSE06": 2, "r²SCAN": 12}, "largest_force_ev_per_angstrom": 0.032, "relaxed_positions_of_atoms_that_moved_over_0.15_angstrom": {"Hf5": [2.81, 4.08, 5.87], "Hf7": [3.9, 0.95, 6.15], "Hf9": [9.34, 1.25, 7.05], "Hf12": [2.86, 10.32, 8.77], "Hf13": [4.92, 5.04, 8.58], "Hf17": [5.83, 7.97, 9.43], "Hf18": [6.39, 2.62, 7.29], "Hf19": [8.56, 10.78, 1.77], "La26": [6.13, -0.07, 9.87], "La28": [10.75, 1.76, 10.3], "La29": [0.14, 1.48, 4.77], "La32": [7.06, 1.15, 3.84], "La33": [8.35, 4.8, 9.46], "La35": [5.56, 3.0, 12.16], "La37": [11.84, 10.64, 1.87], "O41": [7.43, 1.03, 8.05], "O43": [2.41, 2.06, 5.29], "O44": [8.11, 2.79, 6.13], "O45": [6.52, 4.77, 7.16], "O46": [4.0, 4.06, 4.21], "O48": [9.78, 2.99, 8.39], "O51": [7.42, 1.65, 13.31], "O56": [4.27, 2.94, 6.95], "O59": [7.56, 10.29, 3.49], "O64": [4.04, 7.06, 8.94], "O65": [8.89, 6.35, 7.67], "O66": [11.19, 8.31, 11.51], "O67": [4.8, 9.57, 8.67], "O68": [8.13, 8.38, 5.58], "O71": [11.85, 10.7, 10.37], "O73": [1.22, 9.08, 9.04], "O74": [6.23, 5.95, 9.93], "O75": [3.59, 5.54, 6.96], "O77": [1.33, 3.75, 7.28], "O78": [10.03, 0.51, 2.77], "O79": [4.26, 0.71, 4.09], "O80": [5.88, 3.28, 9.17], "O82": [1.33, 11.7, 8.46], "O83": [5.57, 8.15, 11.42], "O85": [0.48, 10.7, 4.3], "O86": [9.85, 4.13, 11.05], "O93": [1.63, 7.25, 11.18], "O95": [7.63, 9.87, 0.26], "O96": [7.33, 9.39, 9.29], "O100": [5.59, 2.62, 2.72], "O106": [1.49, 2.84, 2.95], "O107": [3.32, 4.45, 9.6], "O108": [12.37, 3.16, 9.4], "Cl111": [7.92, 2.08, 10.67]}}]}